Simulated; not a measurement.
{"formula": "Y2(CN2)3", "space_group": "R-3c", "property": "point defect", "of": {"defect": "interstitial H"}, "method": {"name": "r²SCAN supercell at one k-point, searched from several starting structures in PBEsol, corrected for its size, and set against HSE06's band edges", "program": "VASP 6.6.1, with our DFT code for the band edges and the permittivity, and pydefect 0.10.1 for the correction", "known_error": "Hydrogen's levels were 0.07 eV from measured ones on average in eight semiconductors, though in wide gaps it came out deep where a shallow state is also seen; formation energies were 0.5 eV off for Schottky and Frenkel pairs, nearly all in halides, and a like calculation of neutral oxygen vacancies was 0.8 eV off."}, "notes": ["Charges from +1 to −1 were calculated, in a supercell of 66 atoms whose images lie 10.6 Å apart. There, at one mean-value k-point, away from Γ, VASP relaxed ten defect structures with PBEsol, and then, with r²SCAN, the best at each charge that the defect held. A relaxation stops, often at its first step in the second functional, once it is predicted to gain under 4 meV more in the first or 8 meV in the second, and that gain is counted. One that runs out of steps may have up to 50 meV left. The size correction (after Kumagai and Oba) uses a static permittivity of 6.0 to 12.7 by axis.", "Only its likeliest places were calculated, so a lower one may have been missed. Only the nearest neighbours are listed, so longer bonds may be left out. HSE06 often makes so wide a gap too narrow, by a few tenths of an eV or, in the widest, by over 2 eV, so levels may lie further from one edge or both than is given, and one just inside the true gap may be missed. The edges' error also passes into the formation energies of charged states, and of those with a shallow or localised carrier.", "The remaining notes are on the crystal's structure and ground state.", "The gap in r²SCAN is typically 20 to 30% too narrow, by our tests."], "structure": {"cell": {"a": 6.451, "c": 29.738}, "sites": [["Y", "12c", 0, 0, 0.1635], ["C", "18e", 0.2926, 0, 0.25], ["N", "36f", 0.0065, 0.4143, 0.9553]], "relaxed_in": "r²SCAN", "starting_structure": "a calculated one from the Materials Project"}, "values": {"host_band_gap_eV": 5.22, "stable_charges": [1, -1], "transition_levels": [{"charges": "+1/-1", "above_valence_band_eV": 2.96, "below_conduction_band_eV": 2.26}], "formation_energy_with_fermi_level_at_valence_band_top_eV": {"+1": -1.05, "0": 2.46, "-1": 4.88}, "formation_energy_with_fermi_level_in_mid_gap_eV": 1.56, "growth_for_these_energies": {"favours_the_defect": "most", "chemical_potentials_from_elements_at_0_K_eV": {"H": -0.71}, "in_equilibrium_with": ["H₂ gas at 1000 K and 1 bar"]}}, "ground_state": {"method": "r²SCAN", "program": "our DFT code", "energy_above_hull_meV_per_atom": 7, "magnetic_order": "none"}, "notes_on_the_results": {"notes": ["Aligned by the mean electrostatic potential, HSE06's valence-band top lies 0.50 eV below r²SCAN's, and its conduction-band bottom 0.30 eV above r²SCAN's, whose gap is 4.42 eV with the supercell's settings. Unless it is said below, a deep level stays put while those edges move, so its depth changes by that edge's shift.", "The level (+1/−1) takes more than one electron at once (negative U), and there the charge 0 lies 0.54 eV higher.", "At a charge of +1, it has 1 N at 1.02 Å. At a charge of −1, it has 1 C at 1.12 Å.", "H₂ is taken as no richer than at 1000 K and 1 bar, and all else is at 0 K. With the Fermi level less than 1.05 eV above the valence-band top, or less than 0.34 eV below the conduction-band bottom, its energy is below zero, so it would form until it had pushed the Fermi level back.", "The remaining notes are on the crystal's structure and ground state.", "The crystal lies 7 meV per atom above another structure of this formula, one built by analogy with a form of Tm₂C₃N₆, in space group C2/m."]}, "run_times": {"this_property": ["Our DFT code, r²SCAN single point (22 atoms, 36 k-points): 7 s on 4 vCPUs (AMD EPYC).", "Our DFT code, HSE06 single point with band energies (22 atoms, 25 k-points, bands at 4 k-points): 77 s on 16 vCPUs (AMD EPYC).", "Our DFT code, r²SCAN single point with band energies (22 atoms, 64 k-points, bands at 4 k-points): 10 s on 4 vCPUs (AMD EPYC).", "Our DFT code, r²SCAN DFPT Γ-point phonons, permittivity and Born charges with their ground state (22 atoms, 36 k-points, further k-points of its own for the field's response): 47 s on 16 vCPUs (Intel Xeon).", "pydefect, finite-size charge corrections, 10 runs: 2 to 4 s each on 4 vCPUs (Intel Xeon), summing to 22 s.", "Its runs, timed or not, include those on the perfect crystal, and any on an element, but not those behind its hull of competing phases."]}}